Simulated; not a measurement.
{"formula": "CeNiPuO6", "space_group": "P-31c", "property": "effective masses", "method": {"name": "r²SCAN+U without spin–orbit coupling or phonons, as the bare bands' conductivity masses, averaged over each edge's carriers at 300 K", "program": "The DFT code and BoltzTraP2 26.3.1"}, "notes": ["A carrier's mass is the harmonic mean over directions.", "The distance to the next band is the least at one k-point, among the states within 0.1 eV of the edge.", "A density-of-states mass is that of one band with both spins which would hold as many carriers.", "The moments are held in their order, which a real crystal may have lost at 300 K. Another order, even of nearly the same energy, can halve or double a heavy mass.", "These masses can depend strongly on the U, and with the same U two codes differed by a quarter in one of our tests. Real carriers in such a crystal may hop as small polarons, which are left out.", "In reality an actinide's 5f bands are much changed by spin–orbit coupling and by correlation, which are left out, so the figures for any edge that is made of them are only a rough guide.", "The remaining notes are on the crystal's structure and ground state.", "A partly filled 5f shell has several states in r²SCAN, and a calculation can end in one that is up to 0.1 eV per atom above the lowest, with another gap and another ranking of the magnetic orders.", "r²SCAN puts the filled 5f levels of plutonium too high and the empty ones too low, so the real gap may be much wider than r²SCAN's, as it was by 1.5 to 2 eV in our tests of three dioxides.", "With spin–orbit coupling a gap in r²SCAN+U is usually too narrow, so it needn't be nearer the real one than the gap without.", "r²SCAN+U can choose the wrong magnetic order, or give one to a crystal that really has none."], "caution": "Some of these results are doubtful; see the notes after them.", "structure": {"cell": {"a": 5.247, "c": 10.066}, "sites": [["Ce", "2b", 0, 0, 0], ["Ni", "2c", "1/3", "2/3", 0.25], ["Pu", "2d", "2/3", "1/3", 0.25], ["O", "12i", 0.0006, 0.3476, 0.6361]], "relaxed_in": "r²SCAN+U (U = 1 eV on Ce and 2.4 eV on Ni)", "starting_structure": "a calculated one from the Alexandria database"}, "values": {"electron_mass_mₑ": 15, "electron_masses_by_direction_mₑ": {"in the ab plane": 21, "along c": 9.6}, "electron_density_of_states_mass_mₑ": 12, "effective_density_of_conduction_states_at_300_K_per_cm3": 1e+21, "conduction_bottom_at": "M", "distance_to_the_next_conduction_band_of_its_spin_eV": 0.0, "distance_to_the_conduction_bottom_of_the_other_spin_eV": 0.37, "hole_mass_mₑ": 20, "hole_masses_by_direction_mₑ": {"in the ab plane": 20, "along c": 20}, "hole_density_of_states_mass_mₑ": 15, "effective_density_of_valence_states_at_300_K_per_cm3": 1.4e+21, "valence_top_at": "M", "distance_to_the_next_valence_band_of_its_spin_eV": 0.0, "distance_to_the_valence_top_of_the_other_spin_eV": 0.86}, "ground_state": {"method": "r²SCAN+U", "program": "dft", "energy_above_hull_meV_per_atom": 100, "magnetic_order": "ferromagnetic"}, "notes_on_the_results": {"notes": ["Spin–orbit coupling, which is left out, takes much of r²SCAN+U's gap, so the real masses may be far from these, and even several times lighter.", "The gap of these bands, 0.81 eV, is well under HSE06's, 2.35, so their edges may be other states than the real ones, or have other shapes.", "The conduction band may be cerium's 4f, which r²SCAN misplaces.", "The remaining notes are on the crystal's structure and ground state.", "The ground state's moments on plutonium are the spins alone, without the orbital moments that spin–orbit coupling brings. The real moments on plutonium, and their order, may be quite different, or they may vanish."], "on_the_method": {"known_error": "We have no test on magnets or on bands as narrow as its electrons' and holes', whose masses depend strongly on the functional and the U, and whose real carriers often hop as small polarons."}}, "run_times": {"this_property": ["r²SCAN+U single point with band energies, 5 runs (18 atoms, 196 k-points, spin-polarised): from 61 s (bands at 35 k-points) to 2.9 min (bands at 320 k-points) on 16 vCPUs (Intel Xeon), summing to 8.4 min.", "BoltzTraP2, band interpolation and Boltzmann transport (18 atoms, 19 bands, 258 irreducible k-points): 8 s on 4 vCPUs (AMD EPYC).", "Together these used 2.3 vCPU-hours."]}}